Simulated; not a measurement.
{"formula": "Ni2Pt9Au", "space_group": "P4/mmm", "property": "magnetocrystalline anisotropy and orbital moments", "method": {"name": "r²SCAN with spin–orbit coupling, in the projected form, by second variation, summed by tetrahedra", "program": "dft", "known_error": "On 20 ferromagnetic metals in our tests, given their measured structures and orders, it had the measured easy direction for 16 and the anisotropy constant within a factor of two for 10, but another order can reverse its sign. r²SCAN has no unique form for spins that can tilt. On 60 random magnets with small cells, in the DFT code but with smearing, older PAW data and coarser k-meshes, the spin–orbit part in its multicollinear form, which we trust less, differed from the projected form's by a median of 21%, and had the other sign for 6. In the projected form, second variation came within 10% of self-consistent runs for 56 of the 58 of those that had both."}, "notes": ["With so heavy an element, second variation can be a third off a self-consistent result.", "The anisotropy is for 0 K, and includes the dipolar energy. We haven't tested the orbital moments against measurements.", "The remaining notes are on the crystal's structure and ground state.", "r²SCAN can give a metal moments that are too large, or that the real one lacks, and can choose the wrong order."], "structure": {"cell": {"a": 3.892, "c": 11.724}, "sites": [["Ni", "2g", 0, 0, 0.3364], ["Pt", "1c", 0.5, 0.5, 0], ["Pt", "2e", 0, 0.5, 0.5], ["Pt", "2h", 0.5, 0.5, 0.3389], ["Pt", "4i", 0, 0.5, 0.1774], ["Au", "1a", 0, 0, 0]], "relaxed_in": "r²SCAN", "starting_structure": "a calculated one from the Alexandria database"}, "values": {"anisotropy_constant_MJ_per_m3": -0.41, "anisotropy_energy_meV_per_magnetic_atom": -0.23, "easy_plane_at_right_angles_to": "c", "direction_is_clear_of_the_k_point_error": true, "orbital_moments_μB": {"spins along c": {"Ni": 0.026}, "spins along a": {"Ni": 0.02}}}, "ground_state": {"method": "r²SCAN", "program": "dft", "energy_above_hull_meV_per_atom": 34, "magnetic_order": "antiferromagnetic"}, "notes_on_the_results": {"notes": ["In the calculated order, spins are opposed in all of the Ni–Ni pairs at 3.84 Å and in all at 3.89 Å. The real crystal's pattern can be another.", "Spin–orbit coupling is added to the collinear state by second variation. In r²SCAN the spin moments within atomic spheres are Ni ±1.12 μB.", "The spins lie in the plane at right angles to c. Along c they cost 0.225 meV per magnetic atom more, so K = −0.41 MJ/m³, to within about 0.06 from the k-points and how they are summed.", "In meV per magnetic atom, the energy along a less that along c is made of −0.267 from spin–orbit coupling in second variation with smearing, +0.041 from removing the smearing and +0.001 from the dipolar fields between the atoms (without a sample's shape). Half the change in each element's spin–orbit energy is Ni +0.349, Pt −0.521, Au +0.122. That splits what two elements cause together equally between them, and would add up to the first part if second order were exact. Here the shares add up to −0.049, which is far from it, so they are at best a rough guide to which element causes the anisotropy.", "Orbital moments are means over a site's atoms, projected on orthogonalised (Löwdin) atomic orbitals, in second variation, and positive where parallel to the atom's spin.", "The dipolar part is summed over the spin density of the run without spin–orbit coupling. It leaves out each atom's field on itself, taking an atom to be all the points that lie nearest to it.", "In its projected form, r²SCAN sees the spin density only along the direction that is being tested, so a tilt of the spins away from that direction has no exchange field.", "By the DFT code's own check, second variation's spin–orbit part may be off even in sign, through terms of higher order in the coupling or too coarse a k-mesh.", "By the DFT code's own check, the state without spin–orbit coupling may be unstable. No lower one was sought, and it could have another anisotropy.", "The finest k-mesh has 1,024 points. The directions' energies are summed on it by tetrahedra, which have no smearing but converge more slowly with the k-mesh. The density, the spin and orbital moments and the elements' shares have a Gaussian smearing of 0.1 eV. The PAW data and the cutoff, of 627 eV, are the defaults of the DFT code."]}, "run_times": {"this_property": ["r²SCAN single point (24 atoms, 128 k-points, spin-polarised): 62 s on 8 vCPUs (Intel Xeon).", "NumPy and SciPy, dipolar sum over the spin density: 18 s on 8 vCPUs (Intel Xeon).", "r²SCAN single point with force-theorem magnetic anisotropy, continued from the converged state, 2 runs (24 atoms, 128 k-points, spin-polarised): 3.5 min and 12 min (1,024-point k-mesh for the non-self-consistent bands) on 8 vCPUs (Intel Xeon).", "Together these used 2.3 vCPU-hours."]}}